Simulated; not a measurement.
{"material": "amorphous Ge₄₀Ga₂₅Se₃₅", "family": "infrared chalcogenide glasses", "design": {"base": "Se", "second": "Ge", "second_percent": 40, "third": "Ga", "third_percent": 25, "fourth": null, "fourth_percent": 0}, "nominal_atomic_percent": {"Ga": 25.0, "Ge": 40.0, "Se": 35.0}, "method": "One cell of this glass, which learned potentials quenched from the melt and DFT then relaxed. One cell's values scatter about the glass's. The melts were cooled under a load, which was chosen to bring six trial glasses near their measured densities. So fast a quench leaves more disorder than a real glass has, and the composition may really crystallise or unmix. VASP then calculated the cells in r²SCAN+rVV10 at one k-point, without spin. A cell counts as relaxed if no force is over 0.15 eV/Å. A learned potential proposes how the ions follow a strain or a field, and directions in which it slides are pinned. That can leave one cell's modulus a fifth too high. The moduli are Voigt's averages, an upper bound. Neighbours are counted within 0.4 Å of the sum of their covalent radii but not across four-membered rings, and their means are over the atoms. The mean bond length averages each kind of bond's median. The formation energy is from the elements' crystals and molecules, whose runs had their own cutoff and k-meshes, with no correction. The electrons' responses are plain r²SCAN's. The spectrum is of independent electrons on a finer mesh, with the empty bands raised by HSE06's shift. Tauc's line is fitted where α is 100,000 to 400,000 per cm. The index is at 1550 nm, from that spectrum alone. The index leaves out the defects' absorption, below the Tauc gap or under 0.25 eV in r²SCAN. A nearly gapless cell's index can be a fifth from the others'.", "check_against_measurements": {"summary": "Against measurements on chalcogenide films and glasses, this method's mean error, and its root-mean-square error in a change, were: density 3% low and 4% (32 cases, and 1 with no value); Young's modulus 14% low and 20% (32 cases); index 7% high and 11% (18 cases); dielectric constant κ 4% high and 24% (8 cases, and 2 with no value); Tauc gap 22% low and 29% (27 cases). Over amorphous materials of all sorts, they were 1% high and 2% for 50 bond lengths, and 1% high and 13% for 53 coordination numbers. Between like materials the Tauc gap did no better than predicting no change. There were too few cases to judge dielectric constant κ. No formation energy or thermal conductivity was compared.", "properties": {"density": {"bar": "met", "least_change_taken_as_resolved": "10%"}, "Young's modulus": {"bar": "missed, with an error in a change of 20%, against a bar of 13% and 44% for predicting no change", "least_change_taken_as_resolved": "22%"}, "refractive index": {"bar": "missed, with an error in a change of 11%, against a bar of 3.5% and 22% for predicting no change", "least_change_taken_as_resolved": "13%"}, "mean bond length": {"bar": "missed, with an error in a change of 2.7% among films, against a bar of 2% and 22% for predicting no change", "least_change_taken_as_resolved": "4%"}, "mean coordination number": {"bar": "missed, with an error in a change of 13% (15% among films), against a bar of 10% and 69% for predicting no change", "least_change_taken_as_resolved": "17%"}}, "failed": {"Tauc gap, between like materials": "an error in a change of 29%, against a bar of 9% and 24% for predicting no change"}}, "atoms_in_the_cell": {"Ga": 26, "Ge": 41, "Se": 36}, "density_g_per_cm3": 5.061, "youngs_modulus_gpa": 59.091, "mean_coordination": 3.573, "mean_bond_length_angstrom": 2.476, "formation_energy_ev_per_atom": -0.215, "bulk_modulus_gpa": 41.528, "shear_modulus_gpa": 23.396, "failures": [], "structure_from_the_learned_potential": {"cubic_cell_side_angstrom": 13.661, "positions_angstrom": {"Ga": [[12.654, 12.75, 2.846], [6.81, 7.551, 4.587], [8.316, 7.436, 12.154], [6.938, 3.375, 11.196], [5.044, 10.617, 3.927], [2.369, 2.232, 6.951], [4.776, 6.098, 13.058], [5.026, 12.913, 12.158], [5.601, 4.766, 7.102], [12.831, 2.629, 4.394], [9.539, 1.417, 2.651], [5.13, 2.333, 9.94], [12.992, 9.092, 0.967], [10.266, 11.909, 11.836], [1.328, 5.45, 0.496], [11.106, 5.757, 8.772], [12.041, 6.114, 11.998], [10.625, 6.379, 4.697], [0.401, 6.298, 3.799], [6.523, 12.334, 5.092], [11.666, 9.324, 9.442], [0.906, 6.876, 8.588], [12.151, 12.459, 7.137], [8.264, 5.354, 1.798], [9.784, 9.808, 5.783], [1.804, 11.69, 5.097]], "Ge": [[13.438, 13.354, 9.099], [1.771, 10.146, 10.47], [10.569, 10.8, 7.905], [6.663, 8.272, 8.423], [5.586, 11.971, 9.998], [11.244, 0.065, 13.144], [3.016, 12.101, 7.176], [13.648, 13.166, 13.197], [3.763, 1.31, 5.137], [3.747, 13.57, 1.503], [0.97, 1.575, 0.672], [9.054, 2.369, 10.25], [10.479, 13.019, 1.759], [9.221, 11.896, 9.598], [2.498, 13.547, 3.642], [10.423, 0.571, 6.809], [11.149, 3.904, 12.938], [5.43, 3.148, 1.538], [9.436, 11.127, 0.487], [5.543, 2.668, 4.119], [7.24, 2.589, 13.53], [10.881, 8.607, 3.826], [3.388, 2.198, 0.247], [11.832, 2.176, 8.126], [7.362, 10.294, 9.934], [3.272, 7.806, 6.146], [6.134, 13.043, 1.854], [9.314, 3.298, 1.007], [11.155, 1.918, 11.528], [0.443, 1.035, 3.003], [8.548, 0.457, 8.66], [3.656, 10.777, 9.098], [7.647, 11.019, 2.156], [5.008, 13.425, 6.605], [2.088, 8.117, 11.826], [10.58, 9.194, 1.453], [4.198, 8.508, 8.4], [13.225, 1.974, 10.144], [6.047, 0.371, 8.693], [0.173, 7.323, 13.163], [0.236, 11.917, 11.076]], "Se": [[13.254, 3.583, 0.517], [7.202, 9.274, 6.245], [3.808, 11.627, 0.096], [1.451, 6.204, 6.279], [12.155, 10.272, 11.671], [6.89, 3.043, 6.12], [0.401, 9.237, 8.594], [13.042, 11.531, 5.046], [3.61, 1.201, 11.64], [5.739, 5.581, 1.603], [6.299, 8.933, 2.56], [6.614, 5.853, 11.444], [0.379, 11.38, 1.245], [7.257, 9.527, 12.192], [3.965, 8.338, 13.223], [2.261, 5.375, 2.706], [11.234, 7.158, 6.903], [7.147, 0.105, 13.345], [13.259, 5.275, 9.81], [2.131, 0.255, 8.534], [7.135, 0.819, 3.588], [3.706, 3.787, 8.431], [13.35, 8.595, 3.545], [2.887, 9.518, 4.346], [2.965, 4.61, 12.525], [3.082, 6.851, 9.812], [8.733, 11.652, 4.303], [10.348, 7.332, 10.562], [9.597, 7.083, 0.539], [10.417, 2.135, 4.866], [12.132, 4.885, 3.521], [8.311, 5.681, 4.255], [7.405, 6.03, 8.077], [0.008, 3.132, 6.648], [9.894, 3.771, 8.345], [4.806, 6.207, 5.134]]}}, "structure_relaxed_by_dft": {"cubic_cell_side_angstrom": 13.58, "positions_angstrom": {"Ga": [[12.562, 12.772, 2.809], [6.717, 7.433, 4.633], [8.249, 7.374, 12.219], [6.877, 3.284, 11.094], [4.952, 10.701, 3.572], [2.407, 2.217, 6.924], [4.755, 6.017, 13.078], [4.915, 12.792, 12.041], [5.657, 4.728, 7.197], [12.736, 2.663, 4.31], [9.438, 1.438, 2.651], [5.1, 2.269, 9.793], [12.958, 9.084, 1.082], [10.164, 11.843, 11.729], [1.309, 5.441, 0.629], [11.037, 5.71, 8.733], [11.972, 6.128, 12.0], [10.522, 6.293, 4.665], [0.42, 6.261, 3.993], [6.403, 12.208, 4.945], [11.592, 9.224, 9.446], [0.946, 6.768, 8.62], [12.099, 12.317, 7.071], [8.174, 5.29, 1.835], [9.627, 9.747, 5.758], [1.878, 11.654, 4.799]], "Ge": [[13.371, 13.276, 8.998], [1.804, 10.112, 10.424], [10.529, 10.646, 7.848], [6.548, 8.232, 8.449], [5.494, 11.81, 9.906], [11.154, 0.096, 12.987], [2.995, 11.882, 6.966], [13.548, 13.127, 13.09], [3.875, 1.511, 5.117], [3.795, 0.016, 1.509], [1.02, 1.586, 0.575], [8.997, 2.312, 10.133], [10.402, 13.011, 1.678], [9.147, 11.762, 9.492], [2.519, 0.118, 3.647], [10.408, 0.552, 6.798], [11.054, 3.911, 12.832], [5.257, 2.986, 1.62], [9.355, 11.062, 0.434], [5.749, 2.965, 4.297], [7.042, 2.53, 13.428], [10.777, 8.563, 3.853], [3.417, 2.231, 0.037], [11.839, 2.174, 8.097], [7.294, 10.175, 9.918], [3.183, 7.877, 5.918], [6.146, 13.005, 1.857], [9.197, 3.257, 0.934], [11.112, 1.946, 11.388], [0.448, 1.141, 2.907], [8.48, 0.397, 8.565], [3.642, 10.574, 8.928], [7.677, 10.939, 2.174], [4.956, 13.322, 6.497], [2.111, 8.111, 11.816], [10.541, 9.204, 1.473], [4.092, 8.262, 8.266], [13.269, 2.005, 10.106], [5.991, 0.273, 8.603], [0.196, 7.324, 13.171], [0.233, 11.862, 10.995]], "Se": [[13.185, 3.56, 0.446], [7.094, 9.227, 6.227], [3.734, 11.59, 0.135], [1.519, 6.043, 6.363], [12.077, 10.222, 11.623], [6.934, 2.861, 6.535], [0.376, 9.125, 8.599], [12.999, 11.557, 4.947], [3.489, 1.134, 11.402], [5.689, 5.496, 1.685], [6.361, 8.834, 2.545], [6.584, 5.78, 11.444], [0.408, 11.397, 1.229], [7.166, 9.455, 12.215], [3.954, 8.251, 13.281], [2.247, 5.323, 2.821], [11.24, 7.072, 6.84], [7.071, 0.054, 13.146], [13.141, 5.214, 9.844], [2.13, 0.143, 8.369], [7.121, 0.883, 3.597], [3.648, 3.792, 8.451], [13.27, 8.562, 3.655], [2.79, 9.87, 3.437], [2.849, 4.615, 12.48], [3.041, 6.762, 9.947], [8.72, 11.648, 4.326], [10.243, 7.278, 10.541], [9.603, 7.008, 0.63], [10.351, 2.159, 4.872], [12.065, 4.904, 3.418], [8.241, 5.543, 4.311], [7.445, 6.065, 8.164], [0.013, 3.061, 6.564], [9.858, 3.725, 8.249], [4.806, 6.048, 5.24]]}}, "run_times": ["melt and quench on a learned NEP in LAMMPS, and an anneal on PET-MAD-S 1.6, 6 runs (97 to 103 atoms): 1,288 to 1,417 s each on 4 vCPUs (AMD EPYC).", "r²SCAN+rVV10 relaxation in VASP, 6 runs (97 to 103 atoms): 234 to 1,193 s each on 16 vCPUs (AMD EPYC).", "r²SCAN response to a field in VASP, 4 runs (97 to 103 atoms): 1,047 to 2,219 s each on 16 vCPUs (AMD EPYC, Intel Xeon).", "r²SCAN+rVV10 force constants in VASP, 4 runs (97 to 103 atoms): 448 to 628 s each on 16 vCPUs (AMD EPYC, Intel Xeon).", "r²SCAN+rVV10 elastic constants in VASP, 6 runs (97 to 103 atoms): 528 to 1,800 s each on 16 vCPUs (AMD EPYC, Intel Xeon).", "HSE06 levels in VASP, 4 runs (97 to 103 atoms): 138 to 219 s each on 16 vCPUs (AMD EPYC, Intel Xeon).", "r²SCAN optical spectrum in VASP, 4 runs (97 to 103 atoms): 308 to 849 s each on 16 vCPUs (AMD EPYC, Intel Xeon)."]}